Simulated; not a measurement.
{"material": "amorphous SiO₂/largely crystalline HfO₂ with an oxide layer of 50% Dy and 50% Zr, at 10.9×10¹⁴ cations/cm²", "family": "thinner and thicker dipole layers between amorphous silica and largely crystalline hafnia", "design": {"dopant": "Dy", "codopant": "Zr", "share": 50, "cations": 12}, "added_cations_1e14_per_cm2": {"Dy": 5.44, "Zr": 5.44}, "method": "Learned potentials made this structure. NEP89 quenched the two films, and PET-MAD relaxed them, and then, with every mass set to 25 u, melted the middle of the stack at 5000 K, held it at 3200 K for 4.5 ps, cooled it to 1400 K in 9 ps and then to 100 K, and relaxed it. r²SCAN in our DFT code at 500 eV (PAW, Γ point, dipole correction) then relaxed it for up to 12 steps, towards 0.12 eV/Å. Atoms tagged 0 stayed where the potentials put them, and those tagged 2 moved as one body. The undoped stacks' and crystalline oxides' values were calculated beforehand in our DFT code, with the same PAW files. A threshold shift is the vacuum step of a blank, which is the same stack with a layer of HfO₂, less this stack's. The learned potential is poor for open 4f shells, so it melted Y in place of Dy, and only the DFT relaxation tells the two apart. There Dy is trivalent, with its 4f electrons held in the core, so their levels are left out of the gap. The blank's layer has as many cations as this one. What HSE06 adds to the blank is taken from a blank with eight. No cell was tested for whether bonds still join the silica to the hafnia.", "check_against_measurements": "At this dose the method failed its check. With La, Al and Y, mean shifts from the blank were 0.37 V off, where predicting no shift gives 0.29, though the three came out in the measured order. From the stack with no layer, which wasn't the check's zero, they were 0.20 V off. The measured values were interpolated or scaled from other doses, and the other elements and quantities are unchecked at this one. Measured with Dy alone, in other stacks: about −0.25 V from a 1 nm cap, of which an unknown share reached the interface (Van Elshocht et al., Journal of Vacuum Science and Technology B 27, 209, 2009). No measured shift was compared for Zr.", "limits": "There is no silicon channel, gate metal or fixed charge, and the layer was put at the interface by hand. The potentials have no explicit long-range electrostatics. PET-MAD's energies favour large dipoles more than r²SCAN's do, so it probably exaggerates differences between layers. The slab's free faces can set its gap. The melt's height is fixed by an assumed volume for each oxide, which the added thickness mostly repeats.", "note": "This is one small glass. Its step scatters from glass to glass by 0.6 to 1.2 V, depending on the layer, so only the mean of many is a prediction. A state's shares are as our DFT code divides it among the atoms, and another division would give other shares.", "caution": "Some of these results are doubtful; see the notes after them.", "zero_of_the_shifts": "The blank only adds HfO₂ to HfO₂, which should shift nothing, yet its vacuum step lies 0.41 ± 0.05 V from that of the stack with no layer, for an unknown cause. So the zero of these shifts is unsure by about that much, and those from the blank were mostly more negative than the measured ones. This layer's mean shift is negative from the blank and positive from the stack with no layer, so the calculation doesn't show which way it moves a threshold.", "threshold_shift_of_all_cells_V": {"mean": -0.297, "standard_error": 0.068, "cells": 128, "mean_from_the_stack_with_no_layer": 0.113}, "r2SCAN": {"vacuum_step_hafnia_less_silica_eV": -1.241, "slab_gap_eV": 4.277, "highest_filled_state_shares": {"O": 0.95, "Si": 0.0, "Hf": 0.05, "Zr": 0.0, "Dy": 0.0}, "lowest_empty_state_shares": {"O": 0.44, "Si": 0.01, "Hf": 0.29, "Zr": 0.22, "Dy": 0.03}, "threshold_shift_V": -0.69, "largest_force_left_eV_per_angstrom": 0.195, "dopants": {"Dy": {"effective_coordination_number": 5.27, "oxygen_bond_angstrom": 2.246, "share_of_its_oxygens_on_Si": 0.41, "share_of_its_oxygens_on_Hf": 0.34}, "Zr": {"effective_coordination_number": 5.29, "oxygen_bond_angstrom": 2.076, "share_of_its_oxygens_on_Si": 0.26, "share_of_its_oxygens_on_Hf": 0.52}}, "Si_O_Si_bridges": 41, "oxygens_on_one_Si": 14, "O_O_bonds": 0}, "structure_from_the_learned_potentials": {"cell_angstrom": [10.5, 10.5, 31.0], "elements": "O O O Si O Si O Si O O O Si Si O Si O Si O O Si O O O Si Si O O O Si Si O Si O Si O Si O Si O Si O O Si O Si O O O O Si O O O O O O O O O O Si O Si O Si O O O O O Si O O O O O Hf O Hf Hf Hf Hf O O O O Hf O O Hf O O Hf O O Hf O O Hf O O O Hf O O O O Hf O Hf Hf O O O Hf O Hf O Hf O Hf O O Hf O O O O O O O O O O Hf Hf O Hf O Hf O O Hf O Zr O Zr O O O O O Dy O O Dy Zr Dy Zr O O O O O Zr Dy O O O Zr O Dy O O O O Dy", "tags": "000101100101110000010110110111000110101010011011010010101100001101010001111121112211212122222212221121112121221222111212111222212112112122122112111111111111111111111111111111111", "positions_angstrom": [[5.747, 2.725, 7.837], [1.735, 3.892, 5.868], [0.318, 4.396, 8.015], [6.133, 3.243, 9.3], [6.294, 5.914, 7.697], [4.884, 4.596, 11.558], [1.868, 3.944, 10.058], [0.259, 4.372, 6.387], [9.318, 0.576, 5.606], [7.13, 3.338, 15.488], [5.131, 6.697, 5.601], [9.181, 9.111, 13.897], [0.698, 4.947, 9.488], [3.693, 2.242, 17.209], [8.843, 1.992, 6.266], [10.344, 5.91, 5.984], [7.461, 5.685, 8.799], [9.013, 8.357, 6.246], [1.593, 8.544, 7.97], [6.827, 8.101, 10.752], [6.5, 4.325, 5.646], [5.696, 8.9, 9.9], [9.792, 0.578, 10.231], [5.953, 2.95, 6.248], [1.576, 7.984, 9.471], [6.663, 0.338, 17.175], [3.918, 0.04, 8.833], [9.944, 4.97, 10.474], [3.852, 3.891, 17.251], [4.251, 8.954, 9.184], [9.634, 3.344, 5.777], [9.035, 6.769, 6.448], [1.346, 0.962, 8.639], [2.213, 3.22, 11.446], [2.62, 1.687, 11.361], [6.416, 5.857, 6.067], [0.385, 8.623, 10.356], [2.049, 9.017, 6.488], [6.476, 2.06, 10.346], [10.226, 0.905, 8.67], [7.118, 6.602, 10.118], [4.352, 7.884, 7.94], [3.193, 3.701, 6.596], [1.414, 6.398, 9.402], [5.322, 7.046, 13.173], [0.735, 9.336, 5.63], [3.02, 8.396, 10.115], [1.366, 6.405, 14.331], [9.304, 1.963, 7.836], [6.742, 2.393, 11.93], [8.743, 6.346, 8.021], [9.842, 10.011, 7.943], [9.933, 4.416, 14.419], [4.4, 3.028, 5.683], [4.1, 7.679, 14.107], [3.531, 5.275, 7.077], [4.976, 4.218, 9.962], [4.659, 6.129, 11.96], [7.236, 1.981, 5.931], [2.794, 10.474, 6.595], [9.833, 9.723, 6.343], [7.792, 6.409, 5.493], [9.699, 9.584, 10.916], [8.243, 2.316, 12.459], [3.943, 6.858, 6.703], [8.223, 8.944, 10.722], [7.516, 4.09, 9.116], [6.278, 8.036, 12.278], [2.828, 7.73, 5.89], [3.059, 2.506, 7.718], [2.815, 0.906, 7.948], [5.767, 1.482, 12.815], [2.202, 8.117, 21.899], [4.534, 8.466, 19.611], [5.433, 0.159, 21.375], [5.262, 4.346, 17.892], [0.435, 5.557, 25.077], [4.012, 2.422, 19.789], [9.245, 3.835, 19.987], [0.482, 1.465, 21.434], [2.186, 8.221, 23.972], [7.434, 5.557, 25.077], [0.634, 4.792, 16.598], [2.357, 6.307, 20.123], [7.435, 6.81, 23.493], [2.166, 0.62, 20.417], [9.184, 8.22, 23.975], [5.738, 8.051, 21.939], [7.432, 4.086, 23.689], [5.681, 2.97, 23.979], [0.433, 9.336, 23.689], [9.182, 4.409, 25.504], [7.435, 0.305, 25.083], [7.432, 1.559, 23.501], [5.693, 2.65, 21.868], [0.434, 0.304, 25.083], [5.688, 9.658, 25.504], [2.184, 4.407, 25.506], [2.231, 1.994, 18.859], [2.139, 2.6, 21.955], [7.437, 9.338, 23.686], [7.726, 4.96, 20.585], [7.14, 6.763, 21.303], [4.29, 9.674, 17.279], [5.679, 1.602, 25.455], [8.842, 3.268, 18.089], [2.182, 6.85, 25.444], [0.689, 6.992, 21.161], [5.684, 6.852, 25.447], [3.933, 5.557, 25.075], [1.42, 5.884, 18.213], [3.93, 4.084, 23.687], [9.182, 9.656, 25.507], [9.185, 1.6, 25.455], [9.024, 9.063, 20.025], [9.129, 7.737, 21.692], [3.958, 7.331, 21.071], [2.181, 1.597, 25.458], [5.948, 9.074, 18.418], [5.681, 4.412, 25.501], [0.496, 9.442, 16.922], [10.471, 5.441, 19.823], [4.771, 0.356, 14.829], [2.182, 2.967, 23.982], [0.434, 6.809, 23.492], [3.934, 6.81, 23.491], [2.186, 9.655, 25.502], [3.058, 9.823, 12.718], [9.186, 6.85, 25.449], [9.287, 0.177, 21.257], [1.612, 0.596, 17.498], [0.434, 1.557, 23.5], [0.416, 2.469, 19.64], [7.465, 2.315, 19.843], [9.182, 2.969, 23.98], [3.88, 1.364, 21.448], [3.931, 1.558, 23.5], [5.687, 8.221, 23.972], [7.329, 10.29, 19.604], [3.936, 0.304, 25.082], [3.938, 9.337, 23.688], [9.414, 2.844, 21.782], [7.159, 1.058, 21.39], [0.434, 4.084, 23.69], [8.185, 1.149, 18.086], [3.574, 3.852, 12.226], [3.291, 0.624, 16.047], [10.338, 9.429, 15.06], [7.848, 9.893, 14.108], [0.34, 8.271, 19.727], [6.285, 3.984, 12.142], [5.839, 7.57, 17.009], [1.877, 4.247, 14.563], [9.516, 10.037, 18.186], [7.452, 7.79, 19.576], [6.322, 5.361, 16.079], [10.075, 6.373, 15.416], [1.794, 8.479, 13.625], [3.718, 1.06, 12.973], [9.188, 7.487, 13.95], [2.547, 4.106, 18.262], [6.192, 6.168, 14.166], [2.928, 6.807, 17.339], [10.05, 9.564, 12.536], [9.018, 3.535, 16.08], [5.751, 3.896, 20.022], [5.289, 5.813, 20.864], [1.053, 3.559, 12.531], [2.576, 1.859, 14.517], [3.998, 7.963, 16.224], [3.773, 4.525, 15.776], [9.432, 4.085, 12.312], [8.458, 5.566, 16.373], [0.303, 7.44, 17.088], [8.92, 1.491, 16.18], [2.303, 9.226, 15.679], [6.88, 1.057, 14.955]]}, "structure_after_r2SCAN": {"cell_angstrom": [10.5, 10.5, 31.0], "elements": "O O O Si O Si O Si O O O Si Si O Si O Si O O Si O O O Si Si O O O Si Si O Si O Si O Si O Si O Si O O Si O Si O O O O Si O O O O O O O O O O Si O Si O Si O O O O O Si O O O O O Hf O Hf Hf Hf Hf O O O O Hf O O Hf O O Hf O O Hf O O Hf O O O Hf O O O O Hf O Hf Hf O O O Hf O Hf O Hf O Hf O O Hf O O O O O O O O O O Hf Hf O Hf O Hf O O Hf O Zr O Zr O O O O O Dy O O Dy Zr Dy Zr O O O O O Zr Dy O O O Zr O Dy O O O O Dy", "tags": "000101100101110000010110110111000110101010011011010010101100001101010001111121112211212122222212221121112121221222111212111222212112112122122112111111111111111111111111111111111", "positions_angstrom": [[5.747, 2.725, 7.837], [1.735, 3.892, 5.868], [0.318, 4.396, 8.015], [6.148, 3.218, 9.295], [6.294, 5.914, 7.697], [4.884, 4.541, 11.546], [1.907, 3.94, 9.973], [0.259, 4.372, 6.387], [9.318, 0.576, 5.606], [7.19, 3.15, 15.254], [5.131, 6.697, 5.601], [9.134, 8.737, 13.869], [0.717, 4.946, 9.476], [3.908, 1.83, 16.971], [8.843, 1.992, 6.266], [10.344, 5.91, 5.984], [7.461, 5.685, 8.799], [9.013, 8.357, 6.246], [1.593, 8.544, 7.97], [6.856, 8.115, 10.707], [6.5, 4.325, 5.646], [5.709, 8.914, 9.878], [9.83, 0.579, 10.254], [5.953, 2.95, 6.248], [1.591, 7.989, 9.474], [6.71, 0.179, 16.949], [3.918, 0.04, 8.833], [9.976, 4.923, 10.468], [4.052, 3.469, 16.936], [4.261, 8.958, 9.169], [9.634, 3.344, 5.777], [9.035, 6.769, 6.448], [1.346, 0.962, 8.639], [2.372, 3.153, 11.284], [3.164, 1.802, 11.079], [6.416, 5.857, 6.067], [0.41, 8.633, 10.366], [2.049, 9.017, 6.488], [6.524, 2.017, 10.295], [10.226, 0.905, 8.67], [7.138, 6.616, 10.1], [4.352, 7.884, 7.94], [3.193, 3.701, 6.596], [1.409, 6.405, 9.411], [5.221, 7.135, 13.013], [0.735, 9.336, 5.63], [3.049, 8.363, 10.095], [1.416, 6.152, 14.067], [9.304, 1.963, 7.836], [6.684, 2.243, 11.906], [8.743, 6.346, 8.021], [9.842, 10.011, 7.943], [9.996, 4.226, 14.127], [4.4, 3.028, 5.683], [3.878, 7.783, 13.653], [3.531, 5.275, 7.077], [4.983, 4.159, 9.963], [4.855, 6.101, 11.819], [7.236, 1.981, 5.931], [2.794, 10.474, 6.595], [9.833, 9.723, 6.343], [7.792, 6.409, 5.493], [9.713, 9.568, 10.942], [8.165, 2.092, 12.471], [3.943, 6.858, 6.703], [8.237, 8.969, 10.658], [7.516, 4.09, 9.116], [6.316, 8.062, 12.243], [2.828, 7.73, 5.89], [3.059, 2.506, 7.718], [2.815, 0.906, 7.948], [5.747, 1.234, 12.695], [2.407, 7.846, 21.593], [4.669, 8.339, 19.399], [5.688, -0.101, 21.182], [5.433, 3.995, 17.6], [0.659, 5.288, 24.787], [4.248, 2.105, 19.519], [9.474, 3.583, 19.684], [0.69, 1.215, 21.162], [2.41, 7.952, 23.683], [7.658, 5.289, 24.787], [0.779, 4.444, 16.264], [2.572, 6.141, 19.712], [7.66, 6.541, 23.204], [2.371, 0.323, 20.21], [9.408, 7.952, 23.686], [5.955, 7.77, 21.651], [7.657, 3.817, 23.4], [5.906, 2.701, 23.69], [0.658, 9.067, 23.4], [9.407, 4.141, 25.215], [7.66, 0.036, 24.793], [7.656, 1.29, 23.212], [5.913, 2.4, 21.582], [0.659, 0.035, 24.794], [5.913, 9.389, 25.215], [2.409, 4.138, 25.217], [2.447, 1.666, 18.626], [2.364, 2.349, 21.663], [7.661, 9.07, 23.396], [7.948, 4.713, 20.268], [7.36, 6.501, 20.996], [4.437, 9.324, 16.959], [5.904, 1.333, 25.166], [9.056, 3.027, 17.793], [2.407, 6.581, 25.155], [0.902, 6.823, 20.738], [5.908, 6.584, 25.157], [4.157, 5.288, 24.786], [1.685, 5.513, 17.856], [4.155, 3.815, 23.397], [9.406, 9.387, 25.218], [9.41, 1.331, 25.166], [9.161, 8.865, 19.714], [9.378, 7.499, 21.336], [4.177, 7.088, 20.78], [2.406, 1.328, 25.168], [6.062, 8.846, 18.147], [5.906, 4.143, 25.212], [0.707, 8.953, 16.97], [10.717, 5.191, 19.512], [4.745, -0.069, 14.531], [2.406, 2.698, 23.692], [0.658, 6.54, 23.202], [4.159, 6.541, 23.202], [2.411, 9.386, 25.213], [2.622, 9.832, 12.407], [9.411, 6.582, 25.159], [9.481, -0.067, 20.98], [1.787, 0.196, 17.393], [0.658, 1.288, 23.21], [0.636, 2.206, 19.365], [7.686, 2.09, 19.557], [9.406, 2.7, 23.691], [4.107, 1.063, 21.182], [4.156, 1.289, 23.21], [5.911, 7.952, 23.683], [7.499, 10.074, 19.333], [4.161, 0.036, 24.793], [4.163, 9.068, 23.399], [9.623, 2.599, 21.494], [7.388, 0.833, 21.116], [0.658, 3.815, 23.4], [8.309, 0.928, 17.776], [3.457, 4.053, 12.189], [3.322, 0.252, 15.828], [10.314, 8.713, 15.078], [7.839, 9.533, 14.215], [0.552, 8.174, 19.287], [6.169, 3.8, 12.215], [5.988, 7.265, 16.914], [1.983, 4.012, 14.343], [9.585, 9.775, 17.834], [7.624, 7.569, 19.304], [6.435, 5.137, 15.928], [10.173, 6.187, 15.158], [1.693, 8.294, 13.459], [3.677, 0.817, 12.814], [9.095, 7.132, 13.651], [2.751, 3.73, 17.942], [5.746, 6.462, 14.384], [3.158, 6.432, 16.856], [9.98, 9.429, 12.576], [9.115, 3.313, 15.783], [5.962, 3.622, 19.738], [5.503, 5.573, 20.513], [1.156, 3.075, 12.347], [2.634, 1.601, 14.379], [4.256, 7.658, 15.816], [3.938, 4.078, 15.463], [9.606, 3.655, 12.116], [8.565, 5.342, 16.112], [0.48, 6.962, 16.952], [8.965, 1.277, 15.852], [2.316, 8.901, 15.521], [6.884, 0.838, 14.742]]}, "notes_on_the_results": {"known_limit": "Where our DFT code holds a lanthanide's 4f shell in the core, it uses pslibrary's PAW files with an added f projector. That projector was set by agreement with VASP, so a repeat in VASP isn't wholly independent. "}, "run_times": ["melt and quench of 2 cells with the learned potential PET-MAD, 64 runs (177 atoms): 2,281 to 5,021 s each on 4 vCPUs (AMD EPYC, Intel Xeon).", "r²SCAN relaxation in our DFT code, 128 runs (177 atoms): 111 to 1,542 s each on 16 vCPUs (AMD EPYC, Intel Xeon).", "HSE06 single point in our DFT code, 4 runs (177 atoms): 526 to 774 s each on 16 vCPUs (AMD EPYC)."]}